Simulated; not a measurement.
{"formula": "LiNb3O8", "space_group": "P2_1/c", "property": "refractive index and optical absorption", "method": {"name": "r²SCAN by independent particles, moved to HSE06's gap, without excitons, local fields, phonons or spin–orbit coupling", "program": "dft", "known_error": "In our tests on 54 crystals with direct gaps over 1.2 eV, it missed the refractive index measured below the gap by 3% on average, while Abbe numbers were about a quarter too high, and absorption near the edge was often only half the measured."}, "notes": ["The onsets share the error of HSE06's gap. In our tests on 35 oxides of early transition metals to which it gave over 4 eV, HSE06's gap was always wider than the measured one, mostly an edge of absorption, by 1.0 eV on average.", "The remaining notes are on the crystal's structure and ground state.", "In a wide-gap oxide of Ti, V, Nb, Ta, Mo or W, the gap in r²SCAN is typically 0 to 15% below the measured edge of absorption, by our tests."], "values": {"refractive_index_at_long_wavelengths": 2.23, "electronic_permittivity": 4.97, "refractive_index_at_589_nm": 2.3, "refractive_index_at_589_nm_by_polarisation": {"at 35° from a": 2.23, "along b": 2.33, "at 18° from c": 2.34}, "birefringence_at_long_wavelengths": 0.096, "birefringence_at_589_nm": 0.108, "abbe_number": 25, "onset_of_direct_absorption_at_1_per_μm_eV": 4.76, "onset_above_band_gap_eV": 0.12, "onset_of_direct_absorption_at_10_per_μm_eV": 4.88, "direct_absorption_at_589_nm_per_μm": 0, "efficiency_of_an_ideal_solar_cell_0.5_μm_thick_by_direct_absorption_percent": 0.0}, "structure": {"cell": {"a": 7.492, "b": 5.025, "c": 15.326, "beta": 107.31}, "sites": [["Li", "4e", 0.2395, 0.2426, 0.0794], ["Nb", "4e", 0.0189, 0.7417, 0.1648], ["Nb", "4e", 0.2516, 0.7453, 0.4257], ["Nb", "4e", 0.4912, 0.2336, 0.3314], ["O", "4e", 0.0003, 0.0626, 0.0986], ["O", "4e", 0.085, 0.584, 0.7838], ["O", "4e", 0.1479, 0.0668, 0.451], ["O", "4e", 0.2364, 0.5975, 0.155], ["O", "4e", 0.2789, 0.0813, 0.8451], ["O", "4e", 0.3527, 0.6032, 0.5395], ["O", "4e", 0.4143, 0.068, 0.2177], ["O", "4e", 0.4612, 0.578, 0.8994]], "relaxed_in": "r²SCAN", "starting_structure": "a measured one from the Crystallography Open Database"}, "ground_state": {"method": "r²SCAN", "program": "dft", "energy_above_hull_meV_per_atom": 0, "magnetic_order": "none"}, "notes_on_the_results": {"notes": ["Every transition is moved up by 1.03 eV, which makes the least direct gap 4.68 eV, as in HSE06. The band gap in HSE06 is 4.64 eV, and without phonons nothing is absorbed between the two.", "The transition across r²SCAN's least direct gap, at Γ, is weak: its Kane energy 2|p|²/m is 0.11 eV, as a mean over polarisations. The first transition at that point whose mean Kane energy is 1 eV or more lies 0.67 eV higher.", "The polarisations' onsets lie close together: their spread, from where one reaches 1 per μm to where all do, is 0.03 eV.", "Up to 12 eV, the mean ε₂, smoothed, has peaks of 9.3 at 6.4 eV and 5.2 at 10.3 eV."]}, "run_times": {"this_property": ["HSE06 single point with band energies (48 atoms, 12 k-points, bands at 4 k-points): 4.0 min on 16 vCPUs (AMD EPYC).", "r²SCAN single point with independent-particle optics, 2 runs (48 atoms, 36 k-points): 44 s (1 k-point for the optics, 137 empty bands) and 6.6 min (186 empty bands) on 16 vCPUs (AMD EPYC).", "Together these used 3.0 vCPU-hours."]}}